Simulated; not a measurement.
{"formula": "Sr2ZnPN", "space_group": "P2_1/m", "property": "Seebeck coefficient against doping and temperature", "of": {"carriers": "holes"}, "method": {"name": "Boltzmann equation at a constant relaxation time, on r²SCAN's bands with spin–orbit coupling", "program": "The DFT code and BoltzTraP2 26.3.1", "known_error": "In our only tests with gaps over 1 eV in r²SCAN, on three oxides and TiCoSb, whose gaps reach 2.2 eV, it fell short of all 14 measured coefficients, typically by a third."}, "notes": ["BoltzTraP2 interpolated the bands from 665 k-points that symmetry leaves distinct, and misses further points near the edges by about 1 meV.", "Each mass is that of one parabolic band with as many holes and the same conductivity or Seebeck coefficient. Those are of the holes alone, and count the undoped crystal's own among them.", "While one sign of carrier conducts, the coefficient depends on how the relaxation time changes with energy, and not on its length. The second set of values has scattering in proportion to the density of states, which in doped crystals missed measurements by more, nearly always falling short, and sometimes had the wrong sign.", "The highest power factor is sought among the dopings of 10¹⁷ to 10²¹ per cm³ that give the coefficient the carriers' own sign, and leave the Fermi level within 0.5 eV of the gap.", "Doping only moves the Fermi level in the static crystal's bands, which is crude at 10²¹ per cm³. Phonon drag and polarons are left out, and whether the crystal can be so doped or so heated isn't calculated.", "The remaining notes are on the crystal's structure and ground state.", "The gap in r²SCAN is typically 20 to 30% too narrow, by our tests."], "caution": "Some of these results are doubtful; see the notes after them.", "structure": {"cell": {"a": 6.794, "b": 3.947, "c": 8.505, "beta": 108}, "sites": [["Sr", "2e", 0.1826, 0.25, 0.3794], ["Sr", "2e", 0.2042, 0.25, 0.966], ["Zn", "2e", 0.5281, 0.25, 0.7475], ["P", "2e", 0.6753, 0.25, 0.3003], ["N", "2e", 0.824, 0.25, 0.8264]], "relaxed_in": "r²SCAN", "starting_structure": "a calculated one from the Alexandria database"}, "values": {"net_doping_per_cm3": [1e+18, 1e+19, 1e+20, 1e+21], "seebeck_coefficient_microvolt_per_K": {"300 K": [470, 277, 116, 15], "600 K": [567, 370, 183, 32], "900 K": [604, 415, 222, 50]}, "seebeck_coefficient_with_scattering_by_density_of_states_microvolt_per_K": {"300 K": [402, 212, 69, 10], "600 K": [507, 311, 137, 14], "900 K": [561, 367, 180, 21]}, "seebeck_coefficient_by_axis_microvolt_per_K": {"best conducting": {"300 K": [471, 278, 117, 18], "600 K": [568, 371, 184, 35], "900 K": [610, 418, 224, 52]}, "second": {"300 K": [471, 278, 116, -19], "600 K": [564, 367, 178, -1], "900 K": [588, 406, 210, 25]}, "third": {"300 K": [437, 241, 63, -2], "600 K": [504, 306, 113, 33], "900 K": [367, 348, 157, 131]}}, "conductivity_over_relaxation_time_1e18_per_ohm_m_s": {"300 K": [0.075, 0.74, 6.9, 44], "600 K": [0.067, 0.66, 6.3, 42], "900 K": [0.061, 0.6, 5.7, 39]}, "conductivity_over_relaxation_time_by_axis_1e18_per_ohm_m_s": {"best conducting": {"300 K": [0.19, 1.9, 18, 120], "600 K": [0.17, 1.7, 16, 110], "900 K": [0.16, 1.6, 15, 110]}, "second": {"300 K": [0.027, 0.27, 2.5, 12], "600 K": [0.024, 0.24, 2.2, 11], "900 K": [0.021, 0.21, 2.0, 10]}, "third": {"300 K": [0.0059, 0.057, 0.38, 0.43], "600 K": [0.0036, 0.034, 0.26, 0.47], "900 K": [0.0027, 0.023, 0.19, 0.61]}}, "undoped_seebeck_coefficient_microvolt_per_K": {"600 K": 428, "900 K": 294}, "undoped_seebeck_coefficient_with_scattering_by_density_of_states_microvolt_per_K": {"600 K": 855, "900 K": 586}, "undoped_seebeck_coefficient_by_axis_microvolt_per_K": {"best conducting": {"600 K": 739, "900 K": 498}, "second": {"600 K": -472, "900 K": -316}, "third": {"600 K": -277, "900 K": -271}}, "undoped_conductivity_over_relaxation_time_1e18_per_ohm_m_s": {"600 K": 0.00011, "900 K": 0.0091}, "undoped_conductivity_over_relaxation_time_by_axis_1e18_per_ohm_m_s": {"best conducting": {"600 K": 0.00024, "900 K": 0.02}, "second": {"600 K": 6e-05, "900 K": 0.0046}, "third": {"600 K": 3.1e-05, "900 K": 0.0024}}, "undoped_carriers_of_each_sign_per_cm3": {"600 K": 1200000000000000.0, "900 K": 1.1e+17}, "fermi_level_below_the_valence_band_top_eV": {"300 K": [-0.07, -0.01, 0.08, 0.36], "600 K": [-0.21, -0.09, 0.05, 0.36], "900 K": [-0.37, -0.19, 0.01, 0.34]}, "conductivity_mass_in_electron_masses": {"300 K": [0.37, 0.38, 0.41, 0.64], "600 K": [0.42, 0.42, 0.45, 0.67], "900 K": [0.47, 0.47, 0.49, 0.72]}, "seebeck_mass_in_electron_masses": {"300 K": [0.84, 0.85, 0.93, 0.5], "600 K": [0.88, 0.88, 0.89, 0.53], "900 K": [0.84, 0.84, 0.83, 0.56]}, "highest_power_factor_over_relaxation_time_1e10_W_per_m_K2_s": {"300 K": 9.3, "600 K": 22, "900 K": 30}, "doping_at_that_power_factor_per_cm3": {"300 K": 9e+19, "600 K": 1e+20, "900 K": 2e+20}, "seebeck_coefficient_at_that_power_factor_microvolt_per_K": {"300 K": 123, "600 K": 157, "900 K": 172}, "gap_of_these_bands_eV": 1.19}, "ground_state": {"method": "r²SCAN", "program": "dft", "energy_above_hull_meV_per_atom": 0, "magnetic_order": "none"}, "notes_on_the_results": {"notes": ["The bands have a gap of 1.19 eV, against a gap of 1.20 eV without spin–orbit coupling.", "Within 0.3 eV of their top, the valence bands have maxima at Γ (one valley).", "The undoped values hang on the gap, and the coefficient above all on the assumption that electrons and holes have the same relaxation time. At 600 K they hold only for a perfect crystal, since a real one's defects can outnumber so few carriers. At 600 K the coefficient can be tens of μV/K off, since the sums count no state over 18 kT from the Fermi level. At 300 K the gap is too wide for the sums to give them.", "The values without an axis are for grains of all orientations side by side. In so low a symmetry the axes are the conductivity's principal ones, which are found anew at each doping and temperature. It can conduct under 5% as well along the third as it does at best, so the coefficient there is of little use, and a few carriers of the other sign can set it."]}, "run_times": {"this_property": ["r²SCAN+SOC single point with band energies, 4 runs (10 atoms, 48 k-points): from 18 s (bands at 56 k-points) to 36 s (bands at 181 k-points) on 16 vCPUs (AMD EPYC), summing to 1.8 min.", "BoltzTraP2, band interpolation and Boltzmann transport (10 atoms, 9 bands, 665 irreducible k-points): 21 s on 4 vCPUs (Intel Xeon).", "BoltzTraP2, band interpolation and search for valleys (10 atoms, 9 bands, 665 irreducible k-points): 17 s on 4 vCPUs (Intel Xeon).", "Together these used 32 vCPU-minutes."]}}